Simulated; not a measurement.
{"formula": "GeSiSe3", "space_group": "P-31m", "property": "band gap", "method": {"name": "HSE06, without phonons or spin–orbit coupling", "program": "dft", "known_error": "In our tests HSE06 closed several narrow gaps, of up to 0.3 eV, and an optical one of 0.75 eV. A zero can also be false where the real crystal has a lower symmetry."}, "notes": ["The calculation keeps the crystal's symmetry, so it could miss a gap that needs orbitals or charges to order, or atoms to pair."], "structure": {"cell": {"a": 6.365, "c": 6.653}, "sites": [["Ge", "2c", "1/3", "2/3", 0], ["Si", "2e", 0, 0, 0.1716], ["Se", "6k", 0.3441, 0, 0.2636]], "relaxed_in": "r²SCAN+rVV10", "starting_structure": "a calculated one from the Alexandria database"}, "values": {"band_gap_eV": 0.0}, "ground_state": {"method": "r²SCAN+rVV10", "program": "dft", "energy_above_hull_meV_per_atom": 86, "band_gap_eV": 0.0, "magnetic_order": "none"}, "run_times": {"this_property": ["HSE06 single point with band energies (10 atoms, 81 k-points, bands at 7 k-points): 96 s on 16 vCPUs (AMD EPYC)."]}}